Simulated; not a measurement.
{"formula": "Sr2Sn3O8", "space_group": "P6_3mc", "property": "orbital make-up of the electronic states", "method": {"name": "r²SCAN, with Löwdin's projections of the states", "program": "our DFT code", "known_error": "In our tests on 61 crystals, our DFT code and VASP agreed within 0.05 eV on a centre and 1 point on a share nine times in ten, but another choice of orbitals often changes a share by 10 to 60% of itself, and typically moves a centre by 0.1 eV, or by 0.3 for an early metal's d and 0.7 for a metal's p."}, "notes": ["Our DFT code projects the states on free atoms' orbitals, made orthogonal by Löwdin's method, and our own script averages over energy, so counts and shares are approximate.", "A shell's centre is the mean energy of the middle 80% of its filled states, over all its element's atoms, and its marks are the means around their 10% and 90% points. Its count includes its share of the bonds, so a formally empty shell has one too.", "What a shell has below the lowest energy that is counted, as in the 2s bands of N, O and F, is left out, so its count can be short.", "Energies are from the valence-band top, and states are counted down to −12 eV, or −17 for Sn 5s. A shell may have gaps between its marks, so its centre is a mean and needn't be a level. Weight in a distant band can pull a mark far out, and the centre too.", "The shares of the highest filled and the lowest empty state are means over any states that are degenerate with them. Those within 0.3 eV can differ, since a flatter band nearby can outweigh that state.", "The empty d shell of Sr is projected on for the shares, and not for the counts.", "The d shell of Sr is wide enough to take in part of the neighbours' states, so its weight in the filled states can be too high.", "These states are calculated without spin–orbit coupling, which would split Sn 5p.", "The remaining notes are on the crystal's structure and ground state.", "The gap in r²SCAN is typically 20 to 30% too narrow, by our tests."], "caution": "Some of these results are doubtful; see the notes after them.", "structure": {"cell": {"a": 6.429, "c": 11.265}, "sites": [["Sr", "2b", "1/3", "2/3", 0], ["Sr", "2b", "1/3", "2/3", 0.3971], ["Sn", "6c", 0.1644, 0.8356, 0.6816], ["O", "2a", 0, 0, 0.083], ["O", "2b", "1/3", "2/3", 0.7815], ["O", "6c", 0.1568, 0.8432, 0.2706], ["O", "6c", 0.4758, 0.5242, 0.5818]], "relaxed_in": "r²SCAN", "starting_structure": "a calculated one from the Alexandria database"}, "values": {"filled_shells": {"Sn 5s": {"electrons_per_atom": 0.7, "centre_eV": -5.92, "lower_mark_eV": -7.8, "upper_mark_eV": -4.9}, "Sn 5p": {"electrons_per_atom": 0.9, "centre_eV": -3.31, "lower_mark_eV": -4.3, "upper_mark_eV": -2.0}, "O 2p": {"electrons_per_atom": 5.1, "centre_eV": -1.82, "lower_mark_eV": -4.6, "upper_mark_eV": -0.4}}, "shares_within_0.3_eV_of_the_valence_band_top_percent": {"O 2p": 96, "Sr 4d": 2, "the rest": 2}, "shares_within_0.3_eV_of_the_conduction_band_bottom_percent": {"Sn 5s": 25, "O 2p": 15, "Sr 4d": 4, "Sn 5p": 1, "the rest": 56}, "shares_of_the_highest_filled_state_percent": {"O 2p": 97, "Sr 4d": 1, "the rest": 2}, "shares_of_the_lowest_empty_state_percent": {"Sn 5s": 24, "O 2p": 12, "Sr 4d": 4, "the rest": 60}}, "ground_state": {"method": "r²SCAN", "program": "our DFT code", "energy_above_hull_meV_per_atom": 126, "magnetic_order": "none"}, "notes_on_the_results": {"notes": ["The rest of the states lies in shells that aren't named, such as most elements' outer s, or in no orbital, as between the atoms. At the conduction-band bottom it is so large that the named shells are a poor description. Most metals' empty p shells aren't projected on, so their neighbours' counts and shares take in part of that weight.", "The remaining notes are on the crystal's structure and ground state.", "Another structure of this formula, one built by analogy in space group C2/m, lies 106 meV per atom below the crystal."]}, "run_times": {"this_property": ["Our DFT code, r²SCAN single point with density of states, 2 runs (26 atoms, 75 k-points, 500-point k-mesh for the density of states): 45 to 58 s each on 16 vCPUs.", "Of these, the runs added for the analysis of the shells (methods run: r²SCAN) used 12 vCPU-minutes.", "Of these, the runs added for the analysis of the band edges (methods run: r²SCAN) used 15 vCPU-minutes.", "A calculation may also rest on runs that weren't added for it."]}}